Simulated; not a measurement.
{"formula": "Pb2TeBr2", "space_group": "P-3m1", "property": "relaxed structure and formation energy", "method": {"name": "r²SCAN+rVV10", "program": "dft", "known_error": "On layered crystals in our tests, it missed measured formation enthalpies by 0.08 eV per atom and volumes by 1.9% on average. Its competing phases and elements may have used any of our builds. Put on one zero, their energies agreed within 0.13 meV per atom in nine of ten, but about one magnetic run in fifty ended in another state."}, "notes": ["A learned potential took the relaxation's first steps, and DFT finished it. No distortion of lower symmetry was looked for, except any that an order of spins or orbitals brings, so the crystal may be unstable against one.", "The values with spin–orbit coupling rest on a further run, with no atom moved. All the others leave it out. In our tests on four compounds of Pb, formation energies lay 0.12 eV per atom below measured enthalpies on average without the coupling, and 0.03 below with it.", "The hull is built from a list of measured and predicted phases of these elements, in the same method. Most of those were relaxed by a learned potential and then loosely by DFT, which in a few left the potential's cell as it was.", "Without spin–orbit coupling, which lowers free atoms of Tl, Pb, Bi and Po, the cohesive energy is too high.", "The formation energy is relative to fcc Pb, trigonal Te and solid Br₂.", "Our list of phases has no other structure of this formula, so none was compared.", "Without spin–orbit coupling, the gap in r²SCAN+rVV10 of a compound of Pb, Bi or Po can be far wider than the real one, as it is in PbTe and Bi₂Te₃.", "With spin–orbit coupling a gap in r²SCAN+rVV10 is usually too narrow, so it needn't be nearer the real one than the gap without."], "values": {"formation_energy_eV_per_atom": -0.791, "energy_above_hull_meV_per_atom": 38, "cohesive_energy_eV_per_atom": 3.13, "band_gap_eV": 1.99, "gap_is_direct": true, "least_direct_gap_eV": 1.99, "density_g_per_cm3": 6.71, "volume_Å3_per_atom": 34.75, "magnetic_order": "none", "formation_energy_with_spin_orbit_eV_per_atom": -0.695, "band_gap_with_spin_orbit_eV": 1.2, "least_direct_gap_with_spin_orbit_eV": 1.2, "dimensions_of_bonding": 2, "is_polar": false, "nearest_neighbours_Å": {"Pb–Br": 3.05, "Pb–Te": 3.25}, "neighbours": {"Pb": "3 Br at 3.05 Å and 3 Te at 3.25 Å [PbBr₃Te₃ octahedron, angles 88 to 96°]", "Te": "6 Pb at 3.25 Å", "Br": "3 Pb at 3.05 Å"}, "lowest_mixture_of_other_formulas": [{"formula": "PbBr2", "space_group": "Pnma", "share_of_atoms": 0.6, "formation_energy_eV_per_atom": -1.055, "structure_is_from": "the Materials Project"}, {"formula": "PbTe", "space_group": "Fm-3m", "share_of_atoms": 0.4, "formation_energy_eV_per_atom": -0.489, "structure_is_from": "the Materials Project"}], "energy_above_that_mixture_meV_per_atom": 38}, "structure": {"cell": {"a": 4.526, "c": 9.794}, "sites": [["Pb", "2d", "1/3", "2/3", 0.1968], ["Te", "1a", 0, 0, 0], ["Br", "2d", "1/3", "2/3", 0.643]], "relaxed_in": "r²SCAN+rVV10", "before_relaxation": {"source": "a calculated one, made by putting other elements into a structure from the Materials Project or the Crystallography Open Database and relaxing it with the learned potential PET-OMat", "space_group": "P-3m1", "cell": {"a": 4.586, "c": 10.391}, "sites": [["Pb", "2d", "1/3", "2/3", 0.1863], ["Te", "1a", 0, 0, 0], ["Br", "2d", "1/3", "2/3", 0.6619]]}}, "notes_on_the_results": {"notes": ["Through its 3 Te and 3 Br, Pb shares edges with 9 Pb, and corners with 3 Pb (Pb–Te–Pb 180°).", "The strongest bonds, judged by their lengths, form layers, and the shortest contact between those is Br–Br at 3.83 Å.", "No moments survive from a start with parallel spins.", "The band gap is direct, at Γ."]}, "run_times": {"relaxation_and_ground_state": ["r²SCAN+rVV10 single point, 2 runs (5 atoms): 6 s (50 k-points) and 12 s (75 k-points, spin-polarised) on 4 vCPUs (Intel Xeon).", "r²SCAN+rVV10 relaxation, 2 runs (5 atoms): 12 s (75 k-points, 6 steps) and 17 s (243 k-points, 4 steps) on 4 vCPUs (Intel Xeon).", "r²SCAN+rVV10 single point with band energies, 2 runs (5 atoms, 75 k-points): 6 s (bands at 5 k-points) and 13 s (bands at 76 k-points) on 4 vCPUs (Intel Xeon).", "r²SCAN+rVV10+SOC single point with band energies (5 atoms, 50 k-points, bands at 8 k-points): 10 s on 4 vCPUs (Intel Xeon).", "r²SCAN+rVV10+SOC single point with band energies (5 atoms, 50 k-points, with a search for the band edges over many further k-points): 2 s on 16 vCPUs (AMD EPYC).", "Together these used 5.6 vCPU-minutes."]}}